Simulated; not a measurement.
{"formula": "Y2Rh3PtSi4", "space_group": "P-4m2", "property": "relaxed structure and formation energy", "method": {"name": "r²SCAN", "program": "dft", "known_error": "On alloys and other crystals with few anions or none in our tests, it missed measured formation enthalpies by 0.05 eV per atom and volumes by 1.5% on average. Its competing phases and elements may have used any of our builds. Put on one zero, their energies agreed within 0.13 meV per atom in nine of ten, but about one magnetic run in fifty ended in another state."}, "notes": ["A learned potential took the relaxation's first steps, and DFT finished it. No distortion of lower symmetry was looked for, except any that an order of spins or orbitals brings, so the crystal may be unstable against one.", "The values with spin–orbit coupling rest on a further run, with no atom moved. All the others leave it out.", "The hull is built from a list of measured and predicted phases of these elements, in the same method. Most of those were relaxed by a learned potential and then loosely by DFT, which in a few left the potential's cell as it was.", "In our tests the cohesive energies of 22 transition metals missed by 0.4 eV per atom on average, and a compound carries its elements' errors in proportion.", "The states at the Fermi level are averaged over about 0.1 eV.", "A label such as Rh1 counts that element's sites, in the structure's order.", "The formation energy is relative to hcp Y (ferromagnetic in r²SCAN, unlike the real metal; the moments lower that metal by about 40 meV per Y atom), fcc Rh, fcc Pt and diamond Si.", "Our list of phases has no other structure of this formula, so none was compared."], "values": {"formation_energy_eV_per_atom": -1.125, "energy_above_hull_meV_per_atom": 72, "cohesive_energy_eV_per_atom": 6.02, "band_gap_eV": 0.0, "states_at_fermi_level_per_eV_per_atom": 0.38, "unenhanced_sommerfeld_coefficient_mJ_per_K2_per_mol_of_atoms": 0.88, "density_g_per_cm3": 7.98, "volume_Å3_per_atom": 16.51, "magnetic_order": "none", "formation_energy_with_spin_orbit_eV_per_atom": -1.121, "band_gap_with_spin_orbit_eV": 0.0, "states_at_fermi_level_with_spin_orbit_per_eV_per_atom": 0.38, "dimensions_of_bonding": 3, "is_polar": false, "nearest_neighbours_Å": {"Rh–Si": 2.35, "Pt–Si": 2.45, "Y–Rh": 3.1}, "neighbours": {"Y": "6 Rh (4 at 3.10 and 2 at 3.28 Å), 8 Si (4 at 3.12 and 4 at 3.15 Å) and 2 Pt at 3.28 Å", "Rh1": "4 Si at 2.45 Å, 4 Pt at 2.88 Å and 4 Y at 3.28 Å", "Rh2": "5 Si (1 at 2.35 and 4 at 2.40 Å) and 4 Y at 3.10 Å", "Pt": "4 Si at 2.45 Å, 4 Rh at 2.88 Å and 4 Y at 3.28 Å", "Si1 and Si2": "4 Rh at 2.40 Å, 4 Si at 2.88 Å and 4 Y at 3.15 Å", "Si3": "3 Rh (1 at 2.35 and 2 at 2.45 Å), 2 Pt at 2.45 Å and 4 Y at 3.12 Å"}, "shortest_distances_of_other_pairs_Å": {"Rh–Rh": 3.83}, "lowest_mixture_of_other_formulas": [{"formula": "YRh2Si2", "space_group": "I4/mmm", "share_of_atoms": 0.5, "formation_energy_eV_per_atom": -1.194, "structure_is_from": "the Materials Project"}, {"formula": "YRhPtSi2", "space_group": "P4/nmm", "share_of_atoms": 0.5, "formation_energy_eV_per_atom": -1.201, "structure_is_by_analogy": true}], "energy_above_that_mixture_meV_per_atom": 72}, "structure": {"cell": {"a": 4.075, "c": 9.943}, "sites": [["Y", "2g", 0, 0.5, 0.2583], ["Rh", "1a", 0, 0, 0], ["Rh", "2g", 0, 0.5, 0.6266], ["Pt", "1b", 0.5, 0.5, 0], ["Si", "1c", 0.5, 0.5, 0.5], ["Si", "1d", 0, 0, 0.5], ["Si", "2g", 0, 0.5, 0.8625]], "relaxed_in": "r²SCAN", "before_relaxation": {"source": "a calculated one from the Alexandria database", "space_group": "P-4m2", "cell": {"a": 4.096, "c": 10.015}, "sites": [["Y", "2g", 0, 0.5, 0.2588], ["Rh", "1a", 0, 0, 0], ["Rh", "2g", 0, 0.5, 0.6269], ["Pt", "1b", 0.5, 0.5, 0], ["Si", "1c", 0.5, 0.5, 0.5], ["Si", "1d", 0, 0, 0.5], ["Si", "2g", 0, 0.5, 0.8623]]}}, "notes_on_the_results": {"notes": ["No lower state came from starting with parallel or opposed spins."]}, "run_times": {"relaxation_and_ground_state": ["The learned potential PET-MAD, first guess at the structure, which DFT may not use (10 atoms): 12 s on 4 vCPUs (AMD EPYC).", "r²SCAN single point, 11 runs: from 11 s (10 atoms, 196 k-points, light settings) to 48 s (20 atoms, 98 k-points, spin-polarised, light settings) on 4 vCPUs (AMD EPYC), summing to 4.5 min.", "r²SCAN single point (20 atoms, 108 k-points, spin-polarised, light settings): 28 s on 16 vCPUs (AMD EPYC).", "r²SCAN relaxation (10 atoms, 256 k-points, 5 steps): 11 s on 16 vCPUs (AMD EPYC).", "r²SCAN single point with band energies (10 atoms, 256 k-points, bands at 148 k-points): 14 s on 16 vCPUs (AMD EPYC).", "r²SCAN single point with density of states (10 atoms, 147 k-points, 1,176-point k-mesh for the density of states): 20 s on 4 vCPUs (AMD EPYC).", "r²SCAN+SOC single point with density of states (10 atoms, 147 k-points, 1,176-point k-mesh for the density of states): 28 s on 16 vCPUs (AMD EPYC).", "Together these used 42 vCPU-minutes."]}}